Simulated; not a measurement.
{"property": "binding energies and charge levels of a defect pair", "host": "silicon", "formula": "Si", "space_group": "Fd-3m", "defect": "Bi on a site of Si next to Sn on a site of Si", "symbol": "Bi_Si–Sn_Si", "method": "The defects' values and the gaps are calculated by DFT, and not measured. The main ones are the hybrid HSE06's, with r²SCAN's beside them where those were obtained. The program is the DFT code, a plane-wave PAW code, at 420 eV, with one mean-value k-point in each supercell. In every functional the cell is held at r²SCAN's lattice, and the host's sites and the distances between them are r²SCAN's. At each charge r²SCAN relaxed many starts in the small cell (sites, bonds made or broken, spins and random moves), and the best of those in the main cell. HSE06 then relaxed the best few at the charges that might be stable, with further starts where a carrier might settle on one atom. In the main cell the lowest states' energies add r²SCAN's change from that k-point to a 2×2×2 mesh. Charged cells have Kumagai and Oba's correction (Phys. Rev. B 89, 195205), by our own code, with the static permittivity. Band edges are the perfect crystal's in the same functional, a hybrid's from a coarse mesh plus r²SCAN's change to a fine one, and they aren't shifted to the measured gap. As a check of the size, r²SCAN's lowest structures were relaxed again in the large cell. There is no spin–orbit coupling, dispersion term or vibrational energy. Each run's spin is collinear and fixed. Open shells with no net spin were tried only on dangling bonds in a covalent crystal, or where some moments had turned over by themselves. Holes on separate anions were mostly tried only with parallel spins, so their net spin is undecided.", "known_error": "Against 60 measured levels of pairs, most of them in Si and none a deep one in an oxide, this method's HSE06 missed by 0.09 eV on average and by at most 0.42, so close levels or spins may be in the wrong order, and 14 of the 60 came out metastable or at or beyond a band's edge. Against 18 measured binding energies HSE06 missed by 0.21 eV on average and by at most 0.74, nearly always binding too strongly. Other functionals' values weren't checked against measurements. Levels in wide-gap oxides and nitrides are probably less sure, since they move with the share of exact exchange. The large cell moved about 95% of r²SCAN's levels and bindings by 0.09 eV or less, though it tends to move a layered host's further. Searching 61 defects again, with three times the random moves, found a lower state in HSE06 for 5 of them, by 0.2 to 0.5 eV, and at 7 of 183 stable charges.", "definitions": "The two parts are nearest neighbours of their kinds of site, and an interstitial lies beside its partner or on an atom beside it. A binding energy is the separate parts' energy less the pair's, so it's positive where they attract. At a fixed charge the parts share it in the cheapest way that their counted states allow, which may leave a hole (h⁺) or an electron (e⁻) to the crystal. At a given Fermi level each has its own stable charge, and electrons come and go at that level. A neutral defect is the lowest of its neutral state and its charged ones with their carriers given to the crystal, at the band's edge or self-trapped. Each charge has the lowest sites, shape and spin that were found for it, so a level may join states on unlike sites. Levels are thermodynamic. Stable charges, structures and unlabelled values are HSE06's. A level at or just beyond an edge is of a localised state, and may lie inside the real gap, above all where HSE06's is too narrow. Another functional's values are for the same charges, from its own valence band, and may lie outside its own gap. They're left out where no such state was obtained in it, or its lowest isn't counted. A state isn't counted if a carrier has over 30% of its weight spread on the far half of the atoms, so shallow, hydrogen-like levels are missing, and such a donor or acceptor shows as charged across the gap. Nor is one in which the host breaks down at an extreme charge, by joining its anions with more holes than the parts bring or by further atoms leaving their sites, though most that have a milder charge's shape do count, as do most pairs with v_O at +2. Such states weren't searched in full. A state's energy is its cell's less the perfect cell's, with its electrons exchanged at the valence band's top and no reservoir for its atoms. Its nearest atoms are in Å from its middle. An atom's moment is the spin in its share of the cell, which can be a neighbour's dangling bond's. A small v is a vacancy.", "notes_with_values_in_HSE06_unless_they_name_another_method": [], "band_gap_eV": {"HSE06": 1.14, "r2SCAN": 0.77}, "binding_energies": {"at_fixed_charge": [{"reaction": "Bi_Si(+1) + Sn_Si(0) → Bi_Si–Sn_Si(+1)", "binding_eV": {"HSE06": 0.0, "r2SCAN": 0.0, "r2SCAN_in_the_large_cell": 0.01}}], "by_fermi_level_in_HSE06": [{"fermi_level": "the valence band's top", "reaction": "Bi_Si(+1) + Sn_Si(0) → Bi_Si–Sn_Si(+1)", "binding_eV": {"HSE06": 0.0}}, {"fermi_level": "mid-gap", "reaction": "Bi_Si(+1) + Sn_Si(0) → Bi_Si–Sn_Si(+1)", "binding_eV": {"HSE06": 0.0}}, {"fermi_level": "the conduction band's bottom", "reaction": "Bi_Si(0) + Sn_Si(0) → Bi_Si–Sn_Si(+1) + e⁻", "binding_eV": {"HSE06": -0.04}}], "between_neutral_defects_in_HSE06": {"binding_eV": {"HSE06": -0.04}, "with_their_carriers_in_the_crystal": ["Bi_Si–Sn_Si(+1)"]}, "further_apart_in_r2SCAN": {"charge": 1, "about": "Some pairings beyond nearest neighbours, on the nearest pair's kinds of site, each relaxed once at its spin, with no search. A negative energy means that it's bound more strongly.", "pairings": [{"sites_apart_Å": 3.85, "energy_above_the_nearest_pair_eV": {"r2SCAN": 0.05}}, {"sites_apart_Å": 4.52, "energy_above_the_nearest_pair_eV": {"r2SCAN": -0.01}}, {"sites_apart_Å": 5.45, "energy_above_the_nearest_pair_eV": {"r2SCAN": 0.01}}]}}, "stable_charges_in_HSE06": [1], "charge_transition_levels": [], "parts_alone": {"Bi_Si": {"stable_charges_in_HSE06": [1, 0], "charge_transition_levels": [{"transition": "(+1/0)", "above_valence_band_eV": {"HSE06": 1.1}, "below_conduction_band_in_HSE06_eV": 0.04}]}, "Sn_Si": {"stable_charges_in_HSE06": [0], "charge_transition_levels": []}}, "states": [{"method": "HSE06, with r²SCAN's change to the finer mesh in its energy", "charge": 1, "stable_for_fermi_levels_eV": [0.0, 1.14], "net_spin_μB": 0, "structure": "One Sn lies 0.30 Å from a 4-fold site of Si, with 3 Si at 2.51 to 2.52 Å and 1 Bi at 2.79 Å. One Bi lies on a 4-fold site of Si, with 3 Si at 2.60 Å and 1 Sn at 2.79 Å. Those two atoms are 2.79 Å apart.", "energy_eV": {"HSE06": -17154.681}, "of_which_Kumagai_Oba_correction_eV": 0.211, "nearest_atoms": ["Sn 0.81 -0.80 -0.81", "Bi -0.81 0.80 0.81", "Si 2.14 -2.14 0.86", "Si -0.86 -2.14 -2.14", "Si 2.14 0.86 -2.14", "Si -2.25 2.26 -0.79", "Si 0.79 2.26 2.25", "Si -2.26 -0.79 2.26"]}], "search": {"charges_tried": [-1, 0, 1, 2, 3], "r2SCAN_relaxations_in_the_small_cell": 197, "r2SCAN_relaxations_in_the_main_cell": 8, "HSE06_relaxations": 2}, "host_crystal": {"lattice": "relaxed in r²SCAN", "primitive_cell_Å": ["0.0000 2.7221 -2.7221", "-2.7221 -2.7221 0.0000", "0.0000 2.7221 2.7221"], "atoms_Å": ["Si -2.0415 0.6805 -2.0416", "Si -0.6805 2.0416 2.0416"], "static_permittivity_in_r2SCAN_xx_yy_zz": [11.7, 11.7, 11.7], "supercells": {"small": {"atoms": 64, "nearest_image_Å": 10.9}, "main": {"atoms": 216, "nearest_image_Å": 16.3, "matrix": [[-3, -6, -3], [-3, 0, 3], [-3, 0, -3]], "k_point": [0.23, -0.23, -0.25]}, "large": {"atoms": 512, "nearest_image_Å": 21.8}}}, "run_times": ["search of many r²SCAN relaxations, four at a time, in the small cell, 8 runs (64 atoms): 218 to 1,102 s each on 16 vCPUs (AMD EPYC, Intel Xeon).", "r²SCAN relaxation, in the main cell, 12 runs: 70 to 472 s each on 8 vCPUs (AMD EPYC, Intel Xeon).", "HSE06 band edges, in the primitive cell (2 atoms): 7 s on 32 vCPUs (AMD EPYC).", "r²SCAN band edges, in the primitive cell, 2 runs (2 atoms): 6 to 14 s each on 32 vCPUs (AMD EPYC).", "HSE06 relaxation, in the main cell, 3 runs: 7 to 17 s each on one H100.", "r²SCAN single point, in the main cell on 2×2×2 k-points, 9 runs: 87 to 293 s each on 16 vCPUs (AMD EPYC).", "r²SCAN single point, in the main cell, 2 runs: 59 to 162 s each on 8 vCPUs (AMD EPYC).", "r²SCAN relaxation, in the large cell: 113 s on 32 vCPUs (AMD EPYC).", "r²SCAN relaxation, in the large cell, 2 runs: 9 to 19 s each on one H100."]}